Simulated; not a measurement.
{"formula": "C10H20N4O4S", "space_group": "P-1", "property": "relaxed structure and formation energy", "method": {"name": "r²SCAN+rVV10", "program": "dft", "known_error": "On molecular and organic crystals with hydrogen in our tests, none with a Hubbard U, it put 14 formation energies 0.1 eV per atom below their measured enthalpies, and made volumes 5% too small, on average. Its competing phases and elements may have used one too. Put on one zero, their energies agreed within 0.13 meV per atom in nine of ten, but about one magnetic run in fifty ended in another state."}, "notes": ["The hull is built from a list of measured and predicted phases of these elements, in the same method. Most of those were relaxed by a learned potential and then loosely by DFT, which in a few left the potential's cell as it was.", "The formation energy leaves out zero-point energy, which matters with so much hydrogen, and in our tests those of compounds rich in N–H bonds lay 0.06 to 0.19 eV per atom below their measured enthalpies.", "An organic compound can lie far above the hull and still keep, since its bonds change only over high barriers.", "The groups are judged by their atoms' distances, and leave out bonds to metals.", "A label such as C1 counts that element's sites, in the structure's order.", "The formation energy is relative to graphite, H₂ molecules, O₂ molecules, N₂ molecules and orthorhombic S₈.", "Our list of phases has no other structure of this formula, so none was compared.", "The gap in r²SCAN+rVV10 is typically 20 to 30% too narrow, by our tests."], "structure": {"cell": {"a": 3.865, "b": 11.713, "c": 15.387, "alpha": 70.17, "beta": 88.13, "gamma": 91.72}, "sites": [["C", "2i", 0.0109, 0.3079, 0.5562], ["C", "2i", 0.1812, 0.3167, 0.4642], ["C", "2i", 0.217, 0.9475, 0.8947], ["C", "2i", 0.276, 0.197, 0.4537], ["C", "2i", 0.2789, 0.9739, 0.7923], ["C", "2i", 0.3244, 0.3934, 0.917], ["C", "2i", 0.3936, 0.2168, 0.3541], ["C", "2i", 0.4181, 0.6815, 0.2031], ["C", "2i", 0.4131, 0.8674, 0.7683], ["C", "2i", 0.5053, 0.1038, 0.3347], ["H", "1a", 0, 0, 0], ["H", "1g", 0, 0.5, 0.5], ["H", "2i", 0.008, 0.3653, 0.41], ["H", "2i", 0.0519, 0.1327, 0.4744], ["H", "2i", 0.0394, 0.0053, 0.7577], ["H", "2i", 0.1583, 0.7703, 0.2769], ["H", "2i", 0.1436, 0.8369, 0.1562], ["H", "2i", 0.1835, 0.257, 0.3086], ["H", "2i", 0.2043, 0.4128, 0.0407], ["H", "2i", 0.2243, 0.7903, 0.7933], ["H", "2i", 0.3019, 0.0312, 0.3589], ["H", "2i", 0.2673, 0.9325, 0.626], ["H", "2i", 0.411, 0.378, 0.4535], ["H", "2i", 0.3525, 0.1639, 0.1941], ["H", "2i", 0.357, 0.4754, 0.734], ["H", "2i", 0.4471, 0.2858, 0.0461], ["H", "2i", 0.3864, 0.5846, 0.3388], ["H", "2i", 0.478, 0.1561, 0.5013], ["H", "2i", 0.3922, 0.7145, 0.6672], ["H", "2i", 0.4353, 0.7649, 0.0645], ["H", "2i", 0.4597, 0.0531, 0.7663], ["O", "2i", 0.039, 0.7901, 0.3807], ["O", "2i", 0.0639, 0.0302, 0.9179], ["O", "2i", 0.0825, 0.59, 0.4354], ["O", "2i", 0.31, 0.852, 0.9522], ["N", "2i", 0.2281, 0.769, 0.2118], ["N", "2i", 0.3292, 0.3625, 0.0082], ["N", "2i", 0.5048, 0.5918, 0.2768], ["N", "2i", 0.4773, 0.3095, 0.8847], ["S", "2i", 0.1439, 0.5212, 0.8508]], "relaxed_in": "r²SCAN+rVV10", "before_relaxation": {"source": "a measured one from the Crystallography Open Database", "space_group": "P-1", "cell": {"a": 4.063, "b": 11.874, "c": 15.461, "alpha": 69.99, "beta": 86.54, "gamma": 89.41}, "sites": [["C", "2i", 0.0077, 0.3086, 0.5561], ["C", "2i", 0.1647, 0.3159, 0.4628], ["C", "2i", 0.2231, 0.9469, 0.8945], ["C", "2i", 0.2564, 0.1977, 0.4516], ["C", "2i", 0.3004, 0.9731, 0.7936], ["C", "2i", 0.3301, 0.3925, 0.9175], ["C", "2i", 0.3682, 0.2158, 0.3523], ["C", "2i", 0.4018, 0.6812, 0.2021], ["C", "2i", 0.4318, 0.8685, 0.7692], ["C", "2i", 0.4823, 0.1047, 0.3327], ["H", "1a", 0, 0, 0], ["H", "1g", 0, 0.5, 0.5], ["H", "2i", 0.0135, 0.3564, 0.4161], ["H", "2i", 0.0675, 0.1436, 0.47], ["H", "2i", 0.1015, 0.0007, 0.7613], ["H", "2i", 0.1435, 0.7673, 0.2638], ["H", "2i", 0.1583, 0.8246, 0.1615], ["H", "2i", 0.1872, 0.25, 0.3138], ["H", "2i", 0.2273, 0.4058, 0.0345], ["H", "2i", 0.2687, 0.8043, 0.7899], ["H", "2i", 0.3092, 0.044, 0.3534], ["H", "2i", 0.3257, 0.9271, 0.6329], ["H", "2i", 0.3623, 0.3653, 0.4509], ["H", "2i", 0.3722, 0.1602, 0.1974], ["H", "2i", 0.3884, 0.4616, 0.7324], ["H", "2i", 0.4184, 0.2964, 0.0392], ["H", "2i", 0.4201, 0.5928, 0.3282], ["H", "2i", 0.4324, 0.1614, 0.4914], ["H", "2i", 0.4526, 0.7259, 0.6661], ["H", "2i", 0.4558, 0.7556, 0.0723], ["H", "2i", 0.4613, 0.038, 0.7716], ["O", "2i", 0.0394, 0.7873, 0.3818], ["O", "2i", 0.0701, 0.0279, 0.9176], ["O", "2i", 0.0788, 0.5907, 0.4353], ["O", "2i", 0.3046, 0.8522, 0.952], ["N", "2i", 0.2129, 0.7676, 0.21], ["N", "2i", 0.3247, 0.3613, 0.0073], ["N", "2i", 0.4874, 0.5944, 0.274], ["N", "2i", 0.4971, 0.3106, 0.8856], ["S", "2i", 0.15, 0.5167, 0.8518]]}}, "values": {"formation_energy_eV_per_atom": -0.4, "energy_above_hull_meV_per_atom": 96, "cohesive_energy_eV_per_atom": 4.44, "band_gap_eV": 3.75, "gap_is_direct": true, "least_direct_gap_eV": 3.75, "density_g_per_cm3": 1.48, "volume_Å3_per_atom": 8.39, "magnetic_order": "none", "covalent_groups_of_non_metals_per_formula_unit": {"C8H13O4": 1, "C2H7N4S": 1}, "dimensions_of_bonding": 1, "is_polar": false, "nearest_neighbours_Å": {"H–N": 1.02, "C–H": 1.09, "H–O": 1.2, "C–O": 1.23, "C–N": 1.32, "C–S": 1.68}, "neighbours": {"C1 and C3": "2 O at 1.23 to 1.31 Å (122 to 123° apart) and 1 C at 1.51 Å", "C2, C4, C5, C7, C9 and C10": "2 H at 1.09 to 1.10 Å (104 to 106° apart) and 2 C at 1.51 to 1.52 Å (C–C–C 110 to 116°)", "C6": "2 N at 1.33 and 1.38 Å (113° apart) and 1 S at 1.68 Å", "C8": "3 N (2 at 1.32 and 1 at 1.37 Å)", "H1 and H2": "2 O at 1.20 to 1.21 Å (180° apart)", "H3, H4, H5, H8, H10, H11, H12, H13, H14, H18, H19 and H21": "1 C at 1.09 to 1.10 Å", "H6": "1 N at 1.03 Å, facing 1 O at 1.74 Å (N–H···O 174°)", "H7, H16, H17 and H20": "1 N at 1.02 to 1.03 Å, facing 1 O at 1.77 to 1.89 Å (N–H···O 148 to 166°)", "H9": "1 N at 1.02 Å, facing 1 S at 2.45 Å (N–H···S 164°)", "H15": "1 N at 1.02 Å, facing 1 S at 2.19 Å (N–H···S 138°)", "O1 and O4": "1 C at 1.23 to 1.24 Å", "O2 and O3": "1 H at 1.20 to 1.21 Å and 1 C at 1.29 to 1.31 Å", "N1, N2 and N3": "2 H at 1.02 to 1.03 Å (118 to 124° apart) and 1 C at 1.32 to 1.33 Å", "N4": "1 H at 1.03 Å and 2 C at 1.37 and 1.38 Å (C–N–C 130°)", "S": "1 C at 1.68 Å"}, "lowest_mixture_of_other_formulas": [{"formula": "(NH4)2S", "space_group": "Fm-3m", "share_of_atoms": 0.282, "formation_energy_eV_per_atom": -0.377, "structure_is_from": "OQMD"}, {"formula": "C", "share_of_atoms": 0.244}, {"formula": "(NH4)2CO3·H2O", "space_group": "Pnma", "share_of_atoms": 0.218, "formation_energy_eV_per_atom": -0.855, "structure_is_from": "OQMD"}, {"formula": "NH3·H2O", "space_group": "Pbca", "share_of_atoms": 0.179, "formation_energy_eV_per_atom": -0.675}, {"formula": "H2O", "space_group": "R-3", "share_of_atoms": 0.077, "formation_energy_eV_per_atom": -1.067, "structure_is_from": "the Materials Project"}], "energy_above_that_mixture_meV_per_atom": 96}, "measured": ["Measured at 295 K: a = 4.063 Å, b = 11.874 Å, c = 15.461 Å, α = 69.99°, β = 86.54° and γ = 89.41° (Janczak, Crystal Growth & Design, 2015; COD 4516447). The relaxed volume is 6.5% smaller. In the measured cell, the relaxed fractional coordinates put every atom but H within 0.11 Å of its measured place, and every H within 0.28 Å. A measured place of H is often rough, above all where it was found with X-rays, which hardly see H and put it too near the atom that it is bonded to."], "notes_on_the_results": {"notes": ["DFT reaches this structure both by itself and after a learned potential has taken the relaxation's first steps. No distortion of lower symmetry was looked for, except any that an order of spins or orbitals brings, so the crystal may be unstable against one.", "Its volume ends 6% smaller than in the measured structure from which it began. The calculation leaves out thermal and zero-point expansion.", "The strongest bonds, judged by their lengths, form chains and separate C₂H₇N₄S groups, and the shortest contact between those is H–O at 1.74 Å. Between atoms other than H it is O–N at 2.75 Å.", "No moments survive from a start with parallel spins.", "The band gap is direct, at the zone-boundary point k = (0, 0.5, 0.5). The valence bands are as high at the zone-boundary point k = (0, 0.5, 0), to within 0.01 eV. The conduction bands are as low at a point near k = (0.06, 0.47, 0.44), to within 0.01 eV. Here k is in the reciprocal axes of the conventional cell."]}, "run_times": {"relaxation_and_ground_state": ["The learned potential PET-MAD, first guess at the structure, which DFT may not use (78 atoms): 54 s on 4 vCPUs (AMD EPYC).", "r²SCAN+rVV10 single point, 2 runs (78 atoms, 16 k-points, spin-polarised): 18 to 22 s each on 16 vCPUs (AMD EPYC).", "r²SCAN+rVV10 relaxation, 5 runs (78 atoms): from 11 s (12 k-points, 2 steps) to 54 s (16 k-points, 13 steps) on 16 vCPUs (AMD EPYC), summing to 2.5 min.", "r²SCAN+rVV10 single point with band energies, 2 runs (78 atoms, 20 k-points): 20 s (bands at 45 k-points) and 42 s (bands at 105 k-points) on 16 vCPUs (AMD EPYC).", "Together these used 70 vCPU-minutes."]}}